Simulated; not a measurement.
{"formula": "BaAl(BO3)F2", "space_group": "P-62c", "property": "point defect", "of": {"defect": "F vacancy"}, "method": {"name": "r²SCAN supercell at one k-point, searched from several starting structures in PBEsol, corrected for its size, and set against HSE06's band edges", "program": "VASP 6.6.1, with our DFT code for the band edges and the permittivity, and pydefect 0.10.1 for the correction", "known_error": "Seven anion vacancies' levels were 0.6 eV from measured ones on average; formation energies were 0.5 eV off for Schottky and Frenkel pairs, nearly all in halides, and a like calculation of neutral oxygen vacancies was 0.8 eV off."}, "notes": ["Charges from +1 to −1 were calculated, in a supercell of 64 atoms whose images lie 9.8 Å apart. There, at one mean-value k-point, away from Γ, VASP relaxed five defect structures with PBEsol, and then, with r²SCAN, the best at each charge that the defect held. A relaxation stops, often at its first step in the second functional, once it is predicted to gain under 4 meV more in the first or 8 meV in the second, and that gain is counted. One that runs out of steps may have up to 50 meV left. The size correction (after Kumagai and Oba) uses a static permittivity of 8.7 to 9.3 by axis.", "The remaining notes are on the crystal's structure and ground state.", "The gap in r²SCAN is typically 20 to 30% too narrow, by our tests."], "caution": "Some of these results are doubtful; see the notes after them.", "structure": {"cell": {"a": 4.887, "c": 9.372}, "sites": [["Ba", "2a", 0, 0, 0], ["Al", "2c", "1/3", "2/3", 0.25], ["B", "2d", "2/3", "1/3", 0.25], ["O", "6h", 0.3829, 0.0555, 0.25], ["F", "4f", "1/3", "2/3", 0.0538]], "relaxed_in": "r²SCAN", "starting_structure": "a calculated one from the Materials Project"}, "values": {"host_band_gap_eV": 8.3, "stable_charges": [1, 0, -1], "further_charges_may_be_stable": true, "transition_levels": [{"charges": "+1/0", "above_valence_band_eV": 6.02, "below_conduction_band_eV": 2.28}, {"charges": "0/-1", "above_valence_band_eV": 6.44, "below_conduction_band_eV": 1.86}], "formation_energy_with_fermi_level_at_valence_band_top_eV": {"+1": -4.18, "0": 1.84, "-1": 8.28}, "formation_energy_with_fermi_level_in_mid_gap_eV": -0.03, "growth_for_these_energies": {"favours_the_defect": "most", "chemical_potentials_from_elements_at_0_K_eV": {"F": -5.04}, "in_equilibrium_with": ["solid BaF₂ from the Materials Project", "solid Ba₃B₆O₁₁F₂ from the Materials Project", "solid BaB₆ from the Materials Project", "solid Ba₇Al₆₄O₁₀₃ from the Materials Project"]}, "opposite_growth": {"chemical_potentials_from_elements_at_0_K_eV": {"F": -3.04}, "in_equilibrium_with": ["O₂ gas at 1000 K and 1 bar", "solid Al₆(BO₃)₅F₃ from the Materials Project", "solid Ba₃Al₂F₁₂ from the Materials Project", "solid BaB₄O₇ from the Materials Project"], "adds_to_formation_energy_eV": 2.01}, "unpaired_electrons": {"+1": 0, "0": 1, "-1": 0}, "capture_of_a_carrier": {"charge_before": 0, "captures": "hole", "zero_phonon_line_eV": 6.02, "relaxation_energy_eV": 1.86, "mean_phonon_energy_meV": 61, "huang_rhys_factor": 30.7, "classical_barrier_to_nonradiative_capture_eV": 2.32, "emission_peak_if_radiative_eV": 4.16, "emission_width_at_300_K_eV": 0.87}}, "ground_state": {"method": "r²SCAN", "program": "our DFT code", "energy_above_hull_meV_per_atom": 0, "magnetic_order": "none"}, "notes_on_the_results": {"notes": ["Aligned by the mean electrostatic potential, HSE06's valence-band top lies 0.91 eV below r²SCAN's, and its conduction-band bottom 0.21 eV above r²SCAN's, whose gap is 7.18 eV with the supercell's settings. Unless it is said below, a deep level stays put while those edges move, so its depth changes by that edge's shift.", "At a charge of +1, its nearest Al (at first 1.84 Å away) moves about 0.2 Å outwards. At a charge of 0, with one unpaired electron and 84% of the atoms' spin on one Al, three Ba and three O, its nearest Al (at first 1.84 Å away) moves by under 0.05 Å on average. At a charge of −1, its nearest Al (at first 1.84 Å away) moves about 0.6 Å inwards.", "At a charge of 0 the defect can capture a hole from the valence-band top, which frees 6.02 eV. The atoms then move, by 3.4 amu^½ Å in mass-weighted distance, and give 1.86 eV to phonons, so the emission peaks at 4.16 eV. Of that relaxation, 0.55 eV is the correction for the cell's size, mostly for the ions' polarisation beyond it. The motion and its forces are only those within the cell. By the forces that set off that motion, the phonons' mean energy is 61 meV, and so the Huang–Rhys factor is 31. That makes the band 0.79 eV wide at half its height in the cold, and 0.87 eV at 300 K. The two states' parabolas cross 2.3 eV up, which is the classical barrier to capture without light. Any error in HSE06's gap passes into these energies. Stiff modes rule the phonons' mean energy, so the Huang–Rhys factor is a lower bound. The hole is taken from its band's edge, though by this method it first traps itself in this crystal, by 1.19 eV, which would lower the zero-phonon line by as much. In our tests in GaN, this method's emission peaks were 0.15 to 0.9 eV too low.", "With the Fermi level at the conduction-band bottom, O on F's site and a distant vacancy of O together cost 2.0 eV less, so there this vacancy may turn into such a pair.", "F₂ and O₂ are taken as no richer than at 1000 K and 1 bar, and all else is at 0 K. With the Fermi level less than 4.18 eV above the valence-band top, or less than 0.02 eV below the conduction-band bottom, its energy is below zero, so it would form until it had pushed the Fermi level back.", "HSE06 often makes so wide a gap too narrow, by a few tenths of an eV or, in the widest, by over 2 eV, so levels may lie further from one edge or both than is given, and one just inside the true gap may be missed. The edges' error also passes into the formation energies of charged states, and of those with a shallow or localised carrier."]}, "run_times": {"this_property": ["Our DFT code, r²SCAN single point (16 atoms, 75 k-points): 14 s on 4 vCPUs (Intel Xeon).", "Our DFT code, HSE06 single point with band energies (16 atoms, 32 k-points, bands at 2 k-points): 30 s on 16 vCPUs (Intel Xeon).", "Our DFT code, r²SCAN single point with band energies (16 atoms, 108 k-points, bands at 4 k-points): 19 s on 4 vCPUs (Intel Xeon).", "Our DFT code, r²SCAN DFPT Γ-point phonons, permittivity and Born charges with their ground state (16 atoms, 75 k-points, further k-points of its own for the field's response): 27 s on 16 vCPUs (AMD EPYC).", "pydefect, finite-size charge corrections, 6 runs: 2 to 3 s each on 4 vCPUs, summing to 13 s.", "Its runs, timed or not, include those on the perfect crystal, and any on an element, but not those behind its hull of competing phases."]}}